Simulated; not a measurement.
{"formula": "LiTeO2Br", "space_group": "P2_1/m", "property": "refractive index and optical absorption", "method": {"name": "r²SCAN+rVV10 by independent particles, moved to HSE06's gap, without excitons, local fields, phonons or spin–orbit coupling", "program": "dft", "known_error": "In our tests on 54 crystals with direct gaps over 1.2 eV, it missed the refractive index measured below the gap by 3% on average, while Abbe numbers were about a quarter too high, and absorption near the edge was often only half the measured."}, "notes": ["Local fields would lower the index and the absorption most for light polarised perpendicular to its layers. In our tests on four layered semiconductors, that index less the one within the layers was 0.2 to 0.6 too high, so a large birefringence may be half the real one, and a small one many times too small or of the wrong sign.", "The onsets share the error of HSE06's gap. In our tests on 150 semiconductors to which it gave 1 to 4 eV, HSE06 missed the measured gap by 0.3 eV on average, and was up to about 1 eV too narrow in ionic ones.", "Coordinates of k are in the reciprocal axes of the conventional cell.", "The remaining notes are on the crystal's structure and ground state.", "The gap in r²SCAN+rVV10 is typically 20 to 30% too narrow, by our tests."], "caution": "Some of these results are doubtful; see the notes after them.", "values": {"refractive_index_at_long_wavelengths": 2.18, "electronic_permittivity": 4.75, "refractive_index_at_589_nm": 2.28, "refractive_index_at_589_nm_by_polarisation": {"at 42° from a": 2.1, "along b": 2.35, "at 37° from c": 2.38}, "birefringence_at_long_wavelengths": 0.225, "birefringence_at_589_nm": 0.277, "abbe_number": 16, "onset_of_direct_absorption_at_1_per_μm_eV": 3.88, "onset_above_band_gap_eV": 0.36, "onset_of_direct_absorption_at_10_per_μm_eV": 3.91, "direct_absorption_at_589_nm_per_μm": 0, "efficiency_of_an_ideal_solar_cell_0.5_μm_thick_by_direct_absorption_percent": 0.1}, "structure": {"cell": {"a": 6.041, "b": 3.99, "c": 7.105, "beta": 95.04}, "sites": [["Li", "2e", 0.1032, 0.25, 0.4013], ["Te", "2e", 0.1795, 0.25, 0.8847], ["Br", "2e", 0.5067, 0.25, 0.2877], ["O", "2e", 0.0046, 0.25, 0.6578], ["O", "2e", 0.9351, 0.25, 0.0715]], "relaxed_in": "r²SCAN+rVV10", "starting_structure": "a calculated one from the Alexandria database"}, "ground_state": {"method": "r²SCAN+rVV10", "program": "dft", "energy_above_hull_meV_per_atom": 0, "magnetic_order": "none"}, "notes_on_the_results": {"notes": ["Every transition is moved up by 0.61 eV, which makes the least direct gap 3.88 eV, as in HSE06. The band gap in HSE06 is 3.52 eV, and without phonons nothing is absorbed between the two.", "The transition across r²SCAN+rVV10's least direct gap, at a point near k = (0.03, 0.31, 0.22), is allowed: its Kane energy 2|p|²/m is 1.60 eV, as a mean over polarisations.", "The polarisations' onsets lie close together: their spread, from where one reaches 1 per μm to where all do, is 0.08 eV.", "Up to 11 eV, the mean ε₂, smoothed by 0.1 eV, has peaks of 8.6 at 5.9 eV and 2.9 at 8.8 eV.", "Spin–orbit coupling, which is left out, narrows the least direct gap by 0.09 eV, and may move the onsets by as much."]}, "run_times": {"this_property": ["HSE06 single point with band energies (10 atoms, 64 k-points, bands at 2 k-points): 15 s on 16 vCPUs (AMD EPYC).", "r²SCAN+rVV10 single point with independent-particle optics (10 atoms, 100 k-points, 50-point k-mesh for the optics, 73 bands, k·p interpolation between the k-points): 41 s on 4 vCPUs (Intel Xeon).", "r²SCAN+rVV10 single point with independent-particle optics (10 atoms, 100 k-points, 1 k-point for the optics, 18 empty bands): 23 s on 4 vCPUs (Intel Xeon).", "Together these used 8.3 vCPU-minutes."]}}